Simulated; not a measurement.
{"subject": "Diffusion of As along the Σ5 (310)[001] symmetric tilt boundary of Mo (bcc)", "series": ["Solutes and the host's own atoms diffusing along the Σ5 (310)[001] symmetric tilt boundary of Mo (bcc), in which the moving element changes", "Diffusion of As along grain boundaries of Mo (bcc), in which the boundary changes", "Diffusion of As along the Σ5 (310)[001] symmetric tilt boundary of metals, in which the host changes"], "method": "Plane-wave PAW r²SCAN, at a cutoff of 450 eV, with no spin–orbit coupling, zero-point energy, tunnelling or entropy. The periodic cell has 130 sites and one defect, 9.3 Å from its images. Its size is fixed, as are the atoms at its second boundary, 13.2 Å away. The perfect crystal's cell has 128 sites, and meshes that are about as dense. A learned potential proposed the defect's forms and the hops between them, some of several atoms at once, within about 4.5 Å of the boundary. An optimiser of ours then relaxed on r²SCAN's forces the forms that might be lowest, and the forms and saddles of the lowest routes, aiming at 0.03 eV/Å, on 5 k-points and with a Gaussian smearing of 0.25 eV. Those runs had no spin. Hops in which atoms pass from site to site in a ring round the cell were left out. Each relaxed hop was traced from end to end, in steps that move no atom by more than about 1 Å, so a short one may have no points but its ends and its top. No frequencies were calculated. Each energy is a single point on 26 k-points, with a search for lower electronic states, extrapolated from a smearing of 0.15 eV. There the program solves a few k-points and interpolates to the rest, and the search's trials take a coarser mesh. The other methods are such single points on r²SCAN's deciding structures, on 26 k-points, scaled to their own volume of Mo: PBEsol (300 eV, lengths × 0.9932) and RPBE (300 eV, lengths × 1.008). Lengths, charges and moments are r²SCAN's. A route is a chain of hops that carries As on without end, at least partly along the named direction, and its migration barrier is its highest point over that defect's lowest form. A guest and its vacancy or extra atom travel together, within about half the cell's width, so routes on which they part are left out. Each activation energy counts from the lowest state in its own cell, so where the boundary binds the mover it can have a higher one than the crystal and still carry more. An activation energy adds the cost of forming that defect from the lowest state of As in the same cell, with the host's atoms taken from or given to the perfect crystal.", "known_errors": "In random cases without a gap, a second search, twice as hard and on another potential, changed the easiest direction's value by 0.03 eV on average (2% of the mean value), and by over 0.1 eV in 4 of 32, and the other direction's by 0.02 eV on average (1% of the mean value), and by over 0.1 eV in 3 of 32. In tests, mostly of metals' grain boundaries, a new search in a cell of about twice the area changed the easiest direction's value by 0.15 eV on average (8% of the mean value), and by over 0.1 eV in 7 of 12, and the other direction's by 0.13 eV on average (6% of the mean value), and by over 0.1 eV in 3 of 11. One ordered boundary or interface at 0 K isn't a real one, which is more disordered and has many routes.", "lab_check": "This sort missed its lab check, of activation energies in metals. Differences between guests in one metal were off by 0.41 eV, or 148% of their measured size. Differences between metals' self-diffusion were off by 0.50 eV, or 54% of their measured size. Most guests' measurements are of the triple product, which includes segregation, and were compared with the route's top over the guest in the perfect crystal. The median of three of our higher-energy boundaries stood for a polycrystal. Each was taken in its easiest direction, though a real polycrystal needs the harder ones too.", "clean_boundary": {"method": "r²SCAN", "crystal": "bcc", "sigma": 5, "disorientation_deg": 36.87, "energy_J_m2": 1.835, "excess_volume_A": 0.24, "work_of_separation_J_m2": 4.91, "roomiest_hole_radius_A": 2.19, "roomiest_hole_radius_in_the_bulk_A": 1.76, "repeat_in_coincidence_cells": 1, "found_by": "A search of 1,734 trials on interatomic potentials, ranked by the learned PET-MAD, varied the grains' slide, the boundary's number of atoms and its repeat, at the crystal's composition. r²SCAN relaxed the lowest candidates, and this is the lowest of those that ended soundly, or the simplest that ties with it."}, "in_the_perfect_crystal": [{"defect": "As on a site", "searched": {"PET-MAD": {"starts": 5, "forms": 1}, "r²SCAN": {"forms": 1}}, "forms": [{"form": "A", "As": {"neighbours_A": {"Mo": [2.74, 2.75, 2.75, 2.75, 2.75, 2.75, 2.75, 2.75, 3.14, 3.14, 3.14, 3.14, 3.14, 3.15]}, "next_atom_beyond_those_A": 4.46, "Voronoi_volume_A3": 15.9, "from_the_nearest_Mo_site_A": 0.0, "Bader_charge_e": -0.84}, "over_the_lowest_form_eV": {"r²SCAN": 0.0}}], "lowest_form_over_the_lowest_state_of_As_here_eV": {"r²SCAN": 0.0, "PBEsol": 0.0, "RPBE": 0.0}}, {"defect": "As in place of Mo, with one Mo vacancy", "searched": {"PET-MAD": {"starts": 25, "forms": 5, "paths": 11}, "r²SCAN": {"forms": 2, "paths": 2}}, "forms": [{"form": "A", "As": {"neighbours_A": {"Mo": [2.68, 2.68, 2.68, 2.83, 2.83, 2.83, 2.95, 2.98, 2.98, 2.98, 3.29, 3.29, 3.29]}, "next_atom_beyond_those_A": 4.25, "Voronoi_volume_A3": 17.8, "from_the_nearest_Mo_site_A": 0.25, "Bader_charge_e": -0.81}, "emptiest_Mo_site_before_it_was_emptied": {"neighbours_A": {"Mo": [2.73, 2.73, 2.73, 2.73, 2.73, 2.73, 2.73, 2.73, 3.15, 3.15, 3.15, 3.15, 3.15, 3.15]}, "next_atom_beyond_those_A": 4.46, "Voronoi_volume_A3": 15.6}, "nearest_atom_to_that_site_now_A": 2.48, "As_to_that_A": 2.48, "over_the_lowest_form_eV": {"r²SCAN": 0.0}}, {"form": "B", "As": {"neighbours_A": {"Mo": [2.71, 2.71, 2.71, 2.71, 2.78, 2.78, 2.78, 2.78, 3.13, 3.13, 3.13, 3.13, 3.22]}, "next_atom_beyond_those_A": 4.39, "Voronoi_volume_A3": 16.2, "from_the_nearest_Mo_site_A": 0.07, "Bader_charge_e": -0.89}, "emptiest_Mo_site_before_it_was_emptied": {"neighbours_A": {"Mo": [2.73, 2.73, 2.73, 2.73, 2.73, 2.73, 2.73, 2.73, 3.15, 3.15, 3.15, 3.15, 3.15, 3.15]}, "next_atom_beyond_those_A": 4.46, "Voronoi_volume_A3": 15.6}, "nearest_atom_to_that_site_now_A": 2.7, "As_to_that_A": 3.08, "over_the_lowest_form_eV": {"r²SCAN": 0.33}}], "lowest_form_over_the_lowest_state_of_As_here_eV": {"r²SCAN": 2.51, "PBEsol": 2.51, "RPBE": 2.27}, "main_hops": [{"hop": 1, "between_forms": ["A", "A"], "atoms_that_move_A": [["As", 2.24]], "As_at_the_top": {"neighbours_A": {"Mo": [2.63, 2.63, 2.63, 2.63, 2.63, 2.63]}, "next_atom_beyond_those_A": 3.43, "Voronoi_volume_A3": 19.2, "Bader_charge_e": -0.67}, "top_over_its_two_ends_eV": {"r²SCAN": [0.37, 0.37]}, "top_over_the_lowest_form_eV": {"r²SCAN": 0.37}}, {"hop": 2, "between_forms": ["A", "B"], "atoms_that_move_A": [["Mo", 2.71]], "Mo_at_the_top": {"neighbours_A": {"As": [2.65], "Mo": [2.66, 2.66, 2.67, 2.69, 2.69]}, "next_atom_beyond_those_A": 3.27, "Voronoi_volume_A3": 19.3, "Bader_charge_e": 0.2}, "top_over_its_two_ends_eV": {"r²SCAN": [1.57, 1.25]}, "top_over_the_lowest_form_eV": {"r²SCAN": 1.57}}], "lowest_route_in_any_direction": {"hops_in_a_repeat": 5, "repeat_A": 2.74, "highest_hop": 2, "migration_barrier_eV": {"r²SCAN": 1.57, "PBEsol": 1.42, "RPBE": 1.38}}}, {"defect": "As as an interstitial, or on a site beside an interstitial Mo atom", "not_calculated": "The learned potential put this defect's forms, and any routes that it found, over 1 eV above another's."}], "at_the_boundary": [{"defect": "As on a site", "searched": {"PET-MAD": {"starts": 21, "forms": 5}, "r²SCAN": {"forms": 2}}, "forms": [{"form": "A", "As": {"height_A": 1.3, "neighbours_A": {"Mo": [2.53, 2.61, 2.62, 2.66, 2.7, 2.7]}, "next_atom_beyond_those_A": 2.99, "Voronoi_volume_A3": 16.2, "from_the_nearest_Mo_site_A": 0.2, "Bader_charge_e": -0.86}, "over_the_lowest_form_eV": {"r²SCAN": 0.0}}], "lowest_form_over_the_lowest_state_of_As_here_eV": {"r²SCAN": 0.0, "PBEsol": 0.0, "RPBE": 0.0}}, {"defect": "As in place of Mo, with one Mo vacancy", "not_calculated": "The learned potential put this defect's forms, and any routes that it found, over 1 eV above another's."}, {"defect": "As as an interstitial, or on a site beside an interstitial Mo atom", "searched": {"PET-MAD": {"starts": 156, "forms": 37, "paths": 150}, "r²SCAN": {"forms": 3, "paths": 3, "further_tops_looked_at": 2}}, "forms": [{"form": "A", "As": {"height_A": 0.0, "neighbours_A": {"Mo": [2.41, 2.41, 2.47, 2.47, 2.51, 2.51, 2.57, 2.58]}, "next_atom_beyond_those_A": 3.21, "Voronoi_volume_A3": 12.9, "from_the_nearest_Mo_site_A": 2.04, "Bader_charge_e": -1.06}, "over_the_lowest_form_eV": {"r²SCAN": 0.0}}, {"form": "B", "As": {"height_A": 1.14, "neighbours_A": {"Mo": [2.4, 2.42, 2.52, 2.55, 2.55, 2.62, 2.66]}, "next_atom_beyond_those_A": 2.99, "Voronoi_volume_A3": 14.4, "from_the_nearest_Mo_site_A": 1.16, "Bader_charge_e": -0.97}, "Mo_atom_farthest_off_a_site": {"height_A": 0.49, "neighbours_A": {"Mo": [2.4, 2.58, 2.59, 2.63, 2.7, 2.88, 2.93, 2.96], "As": [2.4]}, "next_atom_beyond_those_A": 3.15, "Voronoi_volume_A3": 14.7, "from_the_nearest_Mo_site_A": 1.35}, "As_to_that_A": 2.4, "host_atoms_well_off_their_sites": 1, "over_the_lowest_form_eV": {"r²SCAN": 0.49}}], "lowest_form_over_the_lowest_state_of_As_here_eV": {"r²SCAN": 0.79, "PBEsol": 0.76, "RPBE": 0.71}, "main_hops": [{"hop": 1, "between_forms": ["A", "B"], "atoms_that_move_A": [["As", 2.58], ["Mo", 1.45]], "As_at_the_top": {"height_A": 0.86, "neighbours_A": {"Mo": [2.44, 2.44, 2.46, 2.48, 2.54, 2.65]}, "next_atom_beyond_those_A": 3.06, "Voronoi_volume_A3": 15.4, "Bader_charge_e": -0.85}, "top_over_its_two_ends_eV": {"r²SCAN": [1.29, 0.8]}, "top_over_the_lowest_form_eV": {"r²SCAN": 1.29}}], "lowest_route_along_[001]": {"hops_in_a_repeat": 3, "repeat_A": {"[001]": 1.58, "[1-30]": 4.98}, "highest_hop": 1, "migration_barrier_eV": {"r²SCAN": 1.29, "PBEsol": 1.08, "RPBE": 1.09}}, "lowest_route_along_[1-30]": {"hops_in_a_repeat": 3, "repeat_A": {"[001]": 1.58, "[1-30]": 4.98}, "highest_hop": 1, "migration_barrier_eV": {"r²SCAN": 1.29, "PBEsol": 1.08, "RPBE": 1.09}}}], "result": {"in the perfect crystal": {"carried_in_r²SCAN_by": "As in place of Mo, with one Mo vacancy", "activation_energy_eV": {"r²SCAN": 4.08, "PBEsol": 3.93, "RPBE": 3.65}}, "along [001]": {"carried_in_r²SCAN_by": "As as an interstitial, or on a site beside an interstitial Mo atom", "activation_energy_eV": {"r²SCAN": 2.08, "PBEsol": 1.85, "RPBE": 1.8}}, "along [1-30]": {"carried_in_r²SCAN_by": "As as an interstitial, or on a site beside an interstitial Mo atom", "activation_energy_eV": {"r²SCAN": 2.08, "PBEsol": 1.85, "RPBE": 1.8}}, "segregation_energy_eV_negative_if_bound": {"r²SCAN": -1.01, "PBEsol": -0.88, "RPBE": -0.91}, "easiest_top_over_the_lowest_state_in_the_perfect_crystal_eV": {"r²SCAN": 1.07, "PBEsol": 0.97, "RPBE": 0.9}, "easiest_direction_less_the_perfect_crystal_eV": {"r²SCAN": -2.0, "PBEsol": -2.08, "RPBE": -1.85}, "agreement": "The methods agree on the sign. In r²SCAN, PBEsol and RPBE the activation energy is lower along the boundary. They span 0.23 eV, or 11% of the largest.", "with_the_segregation_energy_counted": {"about": "That difference plus the segregation energy is the change in the activation energy of the flux of As, while it's dilute and in equilibrium with the perfect crystal. A strongly bound one soon fills its sites, and then gains less.", "easiest_direction_less_the_perfect_crystal_eV": {"r²SCAN": -3.01, "PBEsol": -2.96, "RPBE": -2.76}, "agreement": "The methods agree on the sign. In r²SCAN, PBEsol and RPBE that flux has a lower activation energy along the boundary. They span 0.25 eV, or 8% of the largest."}, "log10_rates": {"about": "The common logarithm of (kT/h) exp(−E/kT), per second, with that activation energy as E. The prefactor is assumed, and entropies and correlation are left out, so it may be off by a few powers of ten.", "at_100_C": {"easiest direction": {"r²SCAN": -15.2, "PBEsol": -12.1, "RPBE": -11.4, "spread": 3.8}, "perfect crystal": {"r²SCAN": -42.2, "PBEsol": -40.2, "RPBE": -36.4, "spread": 5.8}}, "at_400_C": {"easiest direction": {"r²SCAN": -2.4, "PBEsol": -0.7, "RPBE": -0.3, "spread": 2.1}, "perfect crystal": {"r²SCAN": -17.4, "PBEsol": -16.3, "RPBE": -14.2, "spread": 3.2}}}}, "structures": {"of": "As as an interstitial, or on a site beside an interstitial Mo atom, at the boundary, relaxed in r²SCAN", "cell_A": [[7.8769, 4.9818, 0.0], [-7.8769, 4.9818, 0.0], [0.0, 0.0, 26.3914]], "boundary_at_z_A": 13.2, "symbols": "Mo Mo Mo Mo Mo Mo Mo Mo Mo Mo Mo Mo Mo Mo Mo Mo Mo Mo Mo Mo Mo Mo Mo Mo Mo Mo Mo Mo Mo Mo Mo Mo Mo Mo Mo Mo Mo Mo Mo Mo Mo Mo Mo Mo Mo Mo Mo Mo Mo Mo Mo Mo Mo Mo Mo Mo Mo Mo Mo Mo Mo Mo Mo Mo Mo Mo Mo Mo Mo Mo Mo Mo Mo Mo Mo Mo Mo Mo Mo Mo Mo Mo Mo Mo Mo Mo Mo Mo Mo Mo Mo Mo Mo Mo Mo Mo Mo Mo Mo Mo Mo Mo Mo Mo Mo Mo Mo Mo Mo Mo Mo Mo Mo Mo Mo Mo Mo Mo Mo Mo Mo Mo Mo Mo Mo Mo Mo Mo Mo Mo As", "lowest_form_A": [[-3.15, 9.43, 0.0], [-3.57, 6.48, 1.19], [-2.73, 6.48, 25.2], [0.0, 9.43, 0.0], [-0.42, 6.48, 1.19], [0.42, 6.48, 25.2], [1.58, 4.44, 0.0], [1.15, 1.5, 1.19], [2.0, 1.5, 25.2], [3.15, 9.43, 0.0], [2.73, 6.48, 1.19], [3.57, 6.48, 25.2], [6.3, 9.43, 0.0], [5.88, 6.48, 1.19], [6.72, 6.48, 25.2], [-1.88, 8.48, 2.1], [-1.9, 5.47, 3.09], [-3.45, 7.48, 4.09], [-1.87, 9.46, 5.07], [-1.87, 6.47, 6.06], [-3.43, 8.47, 7.06], [-3.43, 5.48, 8.06], [-1.84, 7.47, 9.04], [-0.26, 9.46, 10.04], [-3.41, 6.46, 11.06], [-1.93, 8.44, 11.97], [-1.57, 5.5, 13.19], [-1.22, 8.44, 14.42], [-2.88, 6.49, 15.35], [-2.89, 9.46, 16.35], [-1.3, 7.47, 17.35], [-2.87, 5.49, 18.34], [-2.87, 8.48, 19.32], [-1.29, 6.48, 20.33], [-1.28, 9.46, 21.32], [-2.85, 7.48, 22.3], [-4.41, 5.47, 23.3], [-1.27, 8.48, 24.3], [1.27, 8.48, 2.1], [1.26, 5.47, 3.09], [-0.3, 7.48, 4.09], [1.28, 9.46, 5.07], [1.28, 6.48, 6.06], [-0.28, 8.48, 7.07], [-0.28, 5.49, 8.05], [1.31, 7.47, 9.03], [2.88, 9.47, 10.05], [-0.27, 6.49, 11.04], [1.25, 8.43, 11.96], [1.59, 5.54, 13.19], [1.92, 8.44, 14.43], [0.26, 6.46, 15.33], [0.27, 9.46, 16.35], [1.84, 7.46, 17.36], [0.28, 5.48, 18.34], [0.28, 8.47, 19.33], [1.86, 6.48, 20.33], [1.87, 9.46, 21.32], [0.3, 7.48, 22.3], [-1.26, 5.47, 23.3], [1.88, 8.48, 24.3], [2.85, 3.5, 2.1], [2.83, 0.48, 3.09], [1.27, 2.5, 4.09], [2.86, 4.48, 5.07], [2.86, 1.49, 6.06], [1.3, 3.49, 7.05], [1.3, 0.5, 8.05], [2.89, 2.48, 9.03], [4.46, 4.48, 10.04], [1.34, 1.46, 11.02], [2.81, 3.46, 11.97], [3.15, 0.56, 13.19], [3.47, 3.44, 14.43], [1.82, 1.49, 15.33], [1.85, 4.49, 16.34], [3.42, 2.49, 17.36], [1.84, 0.51, 18.34], [1.86, 3.5, 19.33], [3.44, 1.5, 20.34], [3.45, 4.48, 21.32], [1.88, 2.5, 22.3], [0.32, 0.49, 23.3], [3.45, 3.5, 24.3], [4.42, 8.48, 2.1], [4.41, 5.47, 3.09], [2.85, 7.48, 4.09], [4.43, 9.46, 5.07], [4.44, 6.48, 6.06], [2.87, 8.48, 7.06], [2.89, 5.49, 8.05], [4.46, 7.47, 9.03], [6.03, 9.49, 10.01], [2.91, 6.47, 11.06], [4.4, 8.5, 11.98], [4.63, 5.41, 13.2], [4.87, 8.6, 14.61], [3.39, 6.44, 15.37], [3.38, 9.52, 16.41], [4.99, 7.47, 17.4], [3.43, 5.48, 18.34], [3.43, 8.48, 19.34], [5.01, 6.47, 20.34], [5.03, 9.47, 21.32], [3.45, 7.48, 22.3], [1.89, 5.47, 23.3], [5.03, 8.48, 24.3], [7.57, 8.48, 2.1], [7.56, 5.47, 3.09], [6.0, 7.48, 4.09], [7.58, 9.47, 5.07], [7.59, 6.47, 6.05], [6.02, 8.47, 7.06], [6.03, 5.47, 8.03], [7.62, 7.47, 8.99], [9.23, 9.51, 9.98], [6.06, 6.42, 10.89], [7.74, 8.6, 11.78], [7.98, 5.41, 13.2], [8.21, 8.5, 14.42], [6.55, 6.42, 15.5], [6.58, 9.49, 16.38], [8.15, 7.47, 17.36], [6.58, 5.47, 18.36], [6.58, 8.47, 19.33], [8.16, 6.48, 20.33], [8.18, 9.47, 21.32], [6.6, 7.48, 22.3], [5.05, 5.47, 23.3], [8.18, 8.48, 24.3], [6.3, 7.28, 13.2]], "top_of_the_easiest_route_A": [[-3.15, 9.43, 0.0], [-3.57, 6.48, 1.19], [-2.73, 6.48, 25.2], [0.0, 9.43, 0.0], [-0.42, 6.48, 1.19], [0.42, 6.48, 25.2], [1.58, 4.44, 0.0], [1.15, 1.5, 1.19], [2.0, 1.5, 25.2], [3.15, 9.43, 0.0], [2.73, 6.48, 1.19], [3.57, 6.48, 25.2], [6.3, 9.43, 0.0], [5.88, 6.48, 1.19], [6.72, 6.48, 25.2], [-1.87, 8.5, 2.1], [-1.89, 5.5, 3.09], [-3.45, 7.53, 4.09], [-1.86, 9.53, 5.07], [-1.85, 6.55, 6.05], [-3.42, 8.56, 7.05], [-3.42, 5.59, 8.05], [-1.83, 7.59, 9.02], [-0.23, 9.61, 10.02], [-3.41, 6.63, 11.02], [-1.87, 8.64, 11.93], [-1.82, 5.95, 13.03], [-1.16, 8.34, 14.37], [-2.92, 6.3, 15.43], [-2.86, 9.38, 16.33], [-1.31, 7.37, 17.34], [-2.88, 5.39, 18.4], [-2.87, 8.4, 19.32], [-1.29, 6.4, 20.33], [-1.29, 9.41, 21.32], [-2.85, 7.44, 22.3], [-4.41, 5.44, 23.31], [-1.27, 8.46, 24.3], [1.28, 8.5, 2.09], [1.26, 5.51, 3.09], [-0.3, 7.53, 4.09], [1.29, 9.53, 5.07], [1.3, 6.55, 6.06], [-0.27, 8.56, 7.06], [-0.26, 5.59, 8.04], [1.33, 7.58, 9.04], [2.91, 9.59, 10.04], [-0.25, 6.64, 11.02], [1.28, 8.59, 11.98], [1.57, 5.73, 13.12], [1.74, 8.43, 14.46], [0.2, 6.26, 15.34], [0.22, 9.36, 16.39], [1.8, 7.33, 17.36], [0.28, 5.37, 18.34], [0.26, 8.38, 19.34], [1.85, 6.4, 20.33], [1.86, 9.41, 21.33], [0.3, 7.43, 22.3], [-1.26, 5.44, 23.3], [1.88, 8.46, 24.3], [2.85, 3.52, 2.1], [2.84, 0.52, 3.09], [1.28, 2.55, 4.09], [2.87, 4.55, 5.07], [2.88, 1.57, 6.05], [1.31, 3.58, 7.05], [1.32, 0.6, 8.05], [2.9, 2.6, 9.02], [4.49, 4.64, 10.01], [1.35, 1.61, 11.03], [2.9, 3.68, 11.9], [3.02, 0.71, 13.08], [3.85, 3.32, 14.24], [1.91, 1.27, 15.46], [1.85, 4.33, 16.28], [3.44, 2.4, 17.35], [1.82, 0.41, 18.38], [1.85, 3.41, 19.32], [3.43, 1.43, 20.34], [3.44, 4.43, 21.31], [1.88, 2.45, 22.3], [0.32, 0.46, 23.3], [3.46, 3.48, 24.3], [4.43, 8.5, 2.1], [4.41, 5.5, 3.1], [2.86, 7.53, 4.09], [4.44, 9.53, 5.07], [4.45, 6.55, 6.06], [2.88, 8.57, 7.06], [2.9, 5.6, 8.04], [4.47, 7.59, 9.02], [6.05, 9.62, 10.0], [2.94, 6.63, 11.05], [4.57, 8.58, 11.93], [4.74, 5.67, 13.17], [4.36, 8.48, 14.43], [3.31, 6.28, 15.35], [3.35, 9.34, 16.53], [4.95, 7.36, 17.35], [3.41, 5.38, 18.32], [3.42, 8.37, 19.37], [5.0, 6.4, 20.32], [5.02, 9.4, 21.33], [3.45, 7.43, 22.31], [1.89, 5.43, 23.3], [5.03, 8.46, 24.3], [7.58, 8.5, 2.1], [7.56, 5.5, 3.09], [6.01, 7.53, 4.09], [7.59, 9.53, 5.07], [7.6, 6.55, 6.05], [6.03, 8.56, 7.05], [6.05, 5.59, 8.05], [7.63, 7.58, 9.0], [9.23, 9.62, 9.99], [6.1, 6.6, 11.02], [7.67, 8.66, 11.77], [7.8, 5.6, 13.11], [9.05, 7.9, 13.85], [6.49, 6.41, 15.34], [6.51, 9.34, 16.45], [8.15, 7.38, 17.31], [6.56, 5.4, 18.33], [6.58, 8.38, 19.34], [8.15, 6.41, 20.32], [8.17, 9.4, 21.32], [6.6, 7.43, 22.3], [5.04, 5.44, 23.3], [8.18, 8.46, 24.3], [6.76, 8.72, 14.06]]}, "run_times": ["search for forms and paths on the learned potential PET-MAD, 13 runs (127 to 131 atoms): 1 to 2,952 s each on 8 vCPUs (AMD EPYC 9755).", "search for forms and paths on the learned potential PET-MAD, 2 runs (129 to 131 atoms): 1,004 to 1,176 s each on 16 vCPUs (AMD EPYC 9755, Intel Xeon 6975P-C).", "force constants on the learned potential PET-MAD, from which DFT's optimiser starts, 5 runs (130 to 131 atoms): 38 to 111 s each on 8 vCPUs (AMD EPYC 9755).", "r²SCAN relaxations of forms, paths and saddles in the DFT code, 5 runs (130 to 131 atoms): 36 to 64 s each on one H100.", "r²SCAN single point, with a search for lower electronic states, in the DFT code, 9 runs (127 to 131 atoms): 34 to 60 s each on one H100.", "PBEsol stresses of the perfect crystal, for its lattice, in the DFT code (1 atoms): 5 s on 16 vCPUs (AMD EPYC).", "PBEsol single point, with a search for lower electronic states, in the DFT code, 6 runs (127 to 131 atoms): 20 to 29 s each on one H100.", "RPBE stresses of the perfect crystal, for its lattice, in the DFT code (1 atoms): 4 s on 16 vCPUs (AMD EPYC).", "RPBE single point, with a search for lower electronic states, in the DFT code, 6 runs (127 to 131 atoms): 16 to 34 s each on one H100.", "r²SCAN single point, with a search for lower electronic states, in the DFT code, 2 runs (128 to 130 atoms): 265 to 606 s each on 16 vCPUs (AMD EPYC).", "PBEsol single point, with a search for lower electronic states, in the DFT code, 2 runs (128 to 130 atoms): 143 to 260 s each on 16 vCPUs (AMD EPYC).", "RPBE single point, with a search for lower electronic states, in the DFT code, 2 runs (128 to 130 atoms): 108 to 254 s each on 16 vCPUs (AMD EPYC).", "r²SCAN relaxations of forms, paths and saddles in the DFT code, 5 runs (127 to 128 atoms): 483 to 1,079 s each on 8 vCPUs (AMD EPYC 9755)."]}